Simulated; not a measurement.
{"formula": "Y3Zn4Ga4", "space_group": "Immm", "property": "orbital make-up of the electronic states", "method": {"name": "r²SCAN, with Löwdin's projections of the states", "program": "our DFT code", "known_error": "In our tests on 61 crystals, our DFT code and VASP agreed within 0.05 eV on a centre and 1 point on a share nine times in ten, but another choice of orbitals often changes a share by 10 to 60% of itself, and typically moves a centre by 0.1 eV, or by 0.3 for an early metal's d and 0.7 for a metal's p."}, "notes": ["Our DFT code projects the states on free atoms' orbitals, made orthogonal by Löwdin's method, and our own script averages over energy, so counts and shares are approximate.", "A shell's centre is the mean energy of the middle 80% of its filled states, over all its element's atoms, and its marks are the means around their 10% and 90% points. Its count includes its share of the bonds, so a formally empty shell has one too.", "In our tests against measurement (in arXiv:1505.05245 and arXiv:2007.11150), r²SCAN put the d states of Zn and Cd 1.6 to 3.2 eV too high.", "Energies are from the Fermi level, and states are counted down to −17 eV. A shell may have gaps between its marks, so its centre is a mean and needn't be a level. Weight in a distant band can pull a mark far out, and the centre too.", "Densities of states are of both spins, and are converged to about 5%, except beside narrow peaks and in dips. Those at the Fermi level are averaged over about 0.1 eV, so beside a steep edge they take in its tail.", "The rest of the states lies in shells that aren't named, such as most elements' outer s, or in no orbital, as between the atoms. Most metals' empty p shells aren't projected on, so their neighbours' counts and shares take in part of that weight.", "The d shell of Y is wide enough to take in part of the neighbours' states, so its weight in the filled states and at the Fermi level can be too high."], "structure": {"cell": {"a": 4.293, "b": 6.762, "c": 14.267}, "sites": [["Y", "2a", 0, 0, 0], ["Y", "4j", 0.5, 0, 0.3726], ["Zn", "8l", 0, 0.3127, 0.335], ["Ga", "4h", 0, 0.1858, 0.5], ["Ga", "4i", 0, 0, 0.2189]], "relaxed_in": "r²SCAN", "starting_structure": "a guess, made by putting other elements into another crystal's structure, and relaxing or resizing it with learned potentials"}, "values": {"filled_shells": {"Y 4d": {"electrons_per_atom": 2.3, "centre_eV": -2.27, "lower_mark_eV": -6.8, "upper_mark_eV": -0.4}, "Zn 3d": {"electrons_per_atom": 9.9, "centre_eV": -7.68, "lower_mark_eV": -8.1, "upper_mark_eV": -7.3}, "Ga 4s": {"electrons_per_atom": 1.3, "centre_eV": -6.74, "lower_mark_eV": -9.0, "upper_mark_eV": -2.9}, "Ga 4p": {"electrons_per_atom": 2.9, "centre_eV": -2.52, "lower_mark_eV": -6.6, "upper_mark_eV": -0.7}}, "states_at_the_fermi_level_per_eV_per_atom": 0.21, "mean_states_per_eV_per_atom_in_ranges_from_the_fermi_level": {"−1.5 to 0 eV": 0.51, "−0.3 to 0 eV": 0.22, "0 to 0.3 eV": 0.19, "0 to 1.5 eV": 0.31}, "shares_at_the_fermi_level_percent": {"Y 4d": 57, "Ga 4p": 30, "Ga 4s": 2, "Zn 3d": 1, "the rest": 9}, "states_at_the_fermi_level_per_eV_per_atom_of_its_element": {"Y 4d": 0.44, "Zn 3d": 0.008, "Ga 4s": 0.011, "Ga 4p": 0.17}}, "ground_state": {"method": "r²SCAN", "program": "our DFT code", "energy_above_hull_meV_per_atom": 0, "magnetic_order": "none"}, "notes_on_the_results": {"notes": ["Within 1.5 eV of the Fermi level the density of states, per eV and atom and averaged over about 0.1 eV, is highest (0.78) at −1.00 eV. It stays above half of that from −2.03 to −0.48 eV, which reaches beyond those 1.5 eV. Within 1.5 eV of the Fermi level it is lowest (0.18) at +0.20 eV."]}, "run_times": {"this_property": ["Our DFT code, r²SCAN single point with density of states (11 atoms, 9×9×9 k-mesh, 16×16×16 k-mesh for the density of states): 64 s on 16 vCPUs (AMD EPYC)."]}}